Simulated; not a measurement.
{"formula": "Rb3AuO", "space_group": "P6_3/mmc", "property": "electric field gradients and quadrupole couplings", "method": {"name": "r²SCAN+rVV10", "program": "dft", "known_error": "These runs use's own PAW data, which differ from the ground state's."}, "notes": ["The gradients are for atoms at rest. Vzz is the tensor's principal value of largest size. A coupling is the size of eQVzz/h, for the isotope's tabulated quadrupole moment Q (Stone, IAEA, INDC(NDS)-0833, 2021).", "Spin–orbit coupling is left out, which can move the gradients at and beside Au. In our tests it moved some heavy elements' by next to nothing, and Bi's in Bi₂Se₃ by over half.", "The remaining notes are on the crystal's structure and ground state.", "In our tests on compounds of Rh, Ir, Pd, Pt or Au with oxygen or a halogen, the gap in r²SCAN+rVV10 was typically 30 to 50% narrower than HSE06's, which may itself be too wide."], "caution": "The crystal's structure or ground state is in some doubt; see the notes after the results.", "structure": {"cell": {"a": 7.314, "c": 6.806}, "sites": [["Rb", "6h", 0.8399, 0.6798, 0.25], ["Au", "2c", "1/3", "2/3", 0.25], ["O", "2a", 0, 0, 0]], "relaxed_in": "r²SCAN+rVV10", "starting_structure": "a calculated one from the Alexandria database"}, "values": {"sites": {"Rb": {"Vzz_1e21_V_per_m2": 5.81, "asymmetry": 0.49, "isotope": "87Rb", "quadrupole_coupling_size_MHz": 18.7, "highest_NQR_line_MHz": 9.73}, "Au": {"Vzz_1e21_V_per_m2": -2.08, "asymmetry": 0.0, "Vzz_axis": "along c", "isotope": "197Au", "quadrupole_coupling_size_MHz": 27.5, "highest_NQR_line_MHz": 13.7}, "O": {"Vzz_1e21_V_per_m2": -2.67, "asymmetry": 0.0, "isotope": "17O", "quadrupole_coupling_size_MHz": 1.65, "highest_NQR_line_MHz": 0.496}}}, "ground_state": {"method": "r²SCAN+rVV10", "program": "dft", "energy_above_hull_meV_per_atom": 19, "magnetic_order": "none"}, "notes_on_the_results": {"notes": ["By Löwdin's projections in the DFT code, Au's d orbitals hold 9.96 electrons, and dxy + dx²−y² − (dxz + dyz)/2 − dz² is 0.00, with z along the axis of Vzz. These counts move charge from anions to cations, so they compare only between sites with like neighbours, and to about 0.03 electron. A positive imbalance makes Vzz more positive, but uneven p orbitals, which aren't counted, often outweigh it.", "The gradient at Au is less sure than the known error says. Those of linear gold(I) were 11 to 38% too small, and those of square-planar gold(III) up to 1.9 mm/s off, most of all where the measured one is near zero.", "The remaining notes are on the crystal's structure and ground state.", "Another structure of this formula, one built by analogy with a form of Rb₃OCl, in space group Pnma, lies 11 meV per atom below the crystal."]}, "run_times": {"this_property": ["r²SCAN+rVV10 single point with electric field gradients (10 atoms, 150 k-points): 17 s on 4 vCPUs (Intel Xeon).", "r²SCAN+rVV10 single point (10 atoms, 150 k-points): 24 s on 4 vCPUs (Intel Xeon).", "Together these used 2.7 vCPU-minutes."]}}